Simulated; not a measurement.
{"formula": "SrV4O10", "space_group": "P-1", "property": "electric field gradients and quadrupole couplings", "method": {"name": "r²SCAN+U (U = 1 eV on V)", "program": "dft", "known_error": "In our tests on 74 crystals, none a known magnet or with a U, 83 quadrupole couplings lay typically 10% from the measured ones, but small ones can be far off, and in four salts with nearly degenerate d orbitals Fe's Mössbauer splittings were mostly 1.6 to 3 times too large."}, "notes": ["The gradients are for atoms at rest. Vzz is the tensor's principal value of largest size. A coupling is the size of eQVzz/h, for the isotope's tabulated quadrupole moment Q (Stone, IAEA, INDC(NDS)-0833, 2021). A site's number counts its element's sites in the structure's order.", "The gradients are those of the magnetic state, whose order, uneven filling of the orbitals or slight distortion can give a site a gradient or an asymmetry that the structure's symmetry forbids. Where it makes a site's atoms differ, the largest is given. An NQR line leaves out the hyperfine field of that order, which would split it.", "The remaining notes are on the crystal's structure and ground state.", "r²SCAN+U can choose the wrong magnetic order, or give one to a crystal that really has none.", "A U can give moments to a compound with one d electron that really has none, as it does the metal SrVO₃, and VO₂, whose ions really pair."], "caution": "Some of these results are doubtful; see the notes after them.", "structure": {"cell": {"a": 6.156, "b": 7.34, "c": 8.948, "alpha": 89.87, "beta": 87.73, "gamma": 72.61}, "sites": [["Sr", "2i", 0.1813, 0.2065, 0.0157], ["V", "2i", 0.1188, 0.9655, 0.661], ["V", "2i", 0.1334, 0.471, 0.6604], ["V", "2i", 0.4579, 0.3808, 0.3394], ["V", "2i", 0.4737, 0.8871, 0.336], ["O", "2i", 0.0751, 0.4939, 0.8424], ["O", "2i", 0.0836, 0.9643, 0.8448], ["O", "2i", 0.1563, 0.9655, 0.397], ["O", "2i", 0.1743, 0.4531, 0.4094], ["O", "2i", 0.198, 0.1935, 0.646], ["O", "2i", 0.2044, 0.7052, 0.6292], ["O", "2i", 0.4344, 0.3631, 0.1625], ["O", "2i", 0.4506, 0.9186, 0.1544], ["O", "2i", 0.4697, 0.8777, 0.6019], ["O", "2i", 0.4703, 0.3875, 0.6326]], "relaxed_in": "r²SCAN+U (U = 1 eV on V)", "starting_structure": "a calculated one from the Materials Project"}, "values": {"sites": {"Sr": {"Vzz_1e21_V_per_m2": -4.6, "asymmetry": 0.42, "isotope": "87Sr", "quadrupole_coupling_size_MHz": 33.9, "highest_NQR_line_MHz": 5.57}, "V1": {"Vzz_1e21_V_per_m2": 2.9, "asymmetry": 0.81, "Vzz_axis": "towards a neighbouring O", "isotope": "51V", "quadrupole_coupling_size_MHz": 3.65, "highest_NQR_line_MHz": 0.726}, "V2": {"Vzz_1e21_V_per_m2": 5.64, "asymmetry": 0.17, "Vzz_axis": "towards a neighbouring O", "isotope": "51V", "quadrupole_coupling_size_MHz": 7.09, "highest_NQR_line_MHz": 1.51}, "V3": {"Vzz_1e21_V_per_m2": 2.98, "asymmetry": 0.78, "Vzz_axis": "at 19° to its shortest bond (to O)", "isotope": "51V", "quadrupole_coupling_size_MHz": 3.75, "highest_NQR_line_MHz": 0.751}, "V4": {"Vzz_1e21_V_per_m2": 7.68, "asymmetry": 0.28, "Vzz_axis": "towards a neighbouring O", "isotope": "51V", "quadrupole_coupling_size_MHz": 9.66, "highest_NQR_line_MHz": 2.05}, "O1": {"Vzz_1e21_V_per_m2": -0.94, "asymmetry": 0.76, "isotope": "17O", "quadrupole_coupling_size_MHz": 0.584, "highest_NQR_line_MHz": 0.161}, "O2": {"Vzz_1e21_V_per_m2": -0.6, "asymmetry": 0.77, "isotope": "17O", "quadrupole_coupling_size_MHz": 0.369, "highest_NQR_line_MHz": 0.101}, "O3": {"Vzz_1e21_V_per_m2": -3.35, "asymmetry": 0.47, "isotope": "17O", "quadrupole_coupling_size_MHz": 2.07, "highest_NQR_line_MHz": 0.597}, "O4": {"Vzz_1e21_V_per_m2": -2.93, "asymmetry": 0.56, "isotope": "17O", "quadrupole_coupling_size_MHz": 1.81, "highest_NQR_line_MHz": 0.516}, "O5": {"Vzz_1e21_V_per_m2": 4.15, "asymmetry": 0.96, "isotope": "17O", "quadrupole_coupling_size_MHz": 2.57, "highest_NQR_line_MHz": 0.683}, "O6": {"Vzz_1e21_V_per_m2": -4.86, "asymmetry": 0.76, "isotope": "17O", "quadrupole_coupling_size_MHz": 3.01, "highest_NQR_line_MHz": 0.828}, "O7": {"Vzz_1e21_V_per_m2": 0.64, "asymmetry": 0.48, "isotope": "17O", "quadrupole_coupling_size_MHz": 0.395, "highest_NQR_line_MHz": 0.114}, "O8": {"Vzz_1e21_V_per_m2": 0.68, "asymmetry": 0.93, "isotope": "17O", "quadrupole_coupling_size_MHz": 0.42, "highest_NQR_line_MHz": 0.112}, "O9": {"Vzz_1e21_V_per_m2": 3.44, "asymmetry": 0.47, "isotope": "17O", "quadrupole_coupling_size_MHz": 2.13, "highest_NQR_line_MHz": 0.615}, "O10": {"Vzz_1e21_V_per_m2": 3.87, "asymmetry": 0.7, "isotope": "17O", "quadrupole_coupling_size_MHz": 2.39, "highest_NQR_line_MHz": 0.666}}}, "ground_state": {"method": "r²SCAN+U", "program": "dft", "energy_above_hull_meV_per_atom": 0, "magnetic_order": "ferromagnetic", "kind_of_order_is_decided_in_this_method": false}, "notes_on_the_results": {"notes": ["By Löwdin's projections, V2's d orbitals hold 3.21 electrons, and dxy + dx²−y² − (dxz + dyz)/2 − dz² is +0.37, with z along the axis of Vzz; V3's d orbitals hold 3.20 electrons, and dxy + dx²−y² − (dxz + dyz)/2 − dz² is −0.11, with z along the axis of Vzz; V4's d orbitals hold 3.22 electrons, and dxy + dx²−y² − (dxz + dyz)/2 − dz² is +0.38, with z along the axis of Vzz. These counts move charge from anions to cations, so they compare only between sites with like neighbours, and to about 0.03 electron. A positive imbalance makes Vzz more positive, but uneven p orbitals, which aren't counted, often outweigh it.", "Where the asymmetry is near 1, Vzz's sign and axis say little.", "The remaining notes are on the crystal's structure and ground state.", "The magnetic order is undecided, since the lowest states are too close to rank with confidence.", "The electrons with a U may settle in several states, and this is the lowest that a search found in this cell."]}, "run_times": {"this_property": ["r²SCAN+U single point with electric field gradients (30 atoms, 120 k-points, spin-polarised): 1.9 min on 16 vCPUs (Intel Xeon).", "r²SCAN+U single point (30 atoms, 120 k-points, spin-polarised): 66 s on 16 vCPUs (AMD EPYC).", "Together these used 47 vCPU-minutes."]}}